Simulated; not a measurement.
{"material": "amorphous Ge₁₃Sb₉Te₇₈", "nominal_atomic_percent": {"Ge": 13.0, "Sb": 9.0, "Te": 78.0}, "how_its_cells_were_made": "A learned potential (a NEP) cooled 6 melts of about 100 atoms (starting temperature 1200 K) at 0.7 K/ps, under 0.3 GPa, and another, PET-MAD, annealed them. VASP, in r²SCAN+rVV10 without spin, then relaxed each glass's atoms and volume at 0 K. The melts were cooled under a load, which was chosen to bring six trial glasses near their measured densities. So fast a quench leaves more disorder than a real glass has, and the composition may really crystallise or unmix.", "cell": "Number 4 of 6. One cell's values scatter about the glass's.", "atoms_in_the_cell": {"Ge": 13, "Sb": 10, "Te": 80}, "structure": {"method": "A learned potential's quench, last relaxed in r²SCAN+rVV10 by our DFT code.", "cubic_cell_side_angstrom": 15.404, "positions_angstrom": {"Ge": [[13.03, 9.08, 14.47], [13.94, 8.94, 4.74], [2.79, 3.85, 5.47], [10.4, 14.96, 5.36], [11.53, 10.91, 11.38], [3.86, 11.18, 1.12], [1.44, 1.83, 9.04], [10.48, 10.95, 4.19], [10.86, 11.92, 14.68], [1.43, 0.35, 5.54], [4.85, 0.8, 6.93], [12.47, 10.23, 8.03], [4.6, 13.59, 11.49]], "Sb": [[3.13, 5.98, 9.36], [5.79, 13.74, 3.4], [9.0, 13.19, 10.5], [6.63, 4.86, 7.41], [5.13, 2.57, 11.1], [1.1, 3.59, 12.6], [4.04, 9.27, 12.73], [14.93, 7.13, 8.19], [5.0, 7.21, 1.15], [7.96, 0.14, 13.29]], "Te": [[1.79, 14.28, 7.7], [9.04, 14.9, 0.46], [1.93, 8.49, 10.29], [14.25, 0.3, 10.27], [13.3, 14.51, 0.38], [12.24, 7.92, 9.56], [11.4, 8.79, 5.41], [12.44, 1.41, 5.51], [12.81, 2.49, 9.18], [5.95, 15.37, 10.09], [10.67, 1.49, 13.71], [1.34, 2.34, 1.29], [8.95, 6.46, 6.72], [14.48, 2.16, 3.06], [2.52, 1.3, 11.8], [12.53, 4.46, 11.56], [4.47, 13.12, 6.9], [13.91, 10.39, 10.53], [6.37, 2.36, 13.82], [8.32, 10.92, 5.71], [7.33, 1.85, 6.35], [10.63, 9.41, 13.37], [0.21, 15.33, 14.52], [9.62, 1.72, 2.8], [12.47, 2.06, 1.09], [2.04, 11.25, 13.42], [4.23, 10.39, 6.27], [0.28, 4.26, 9.95], [4.09, 5.24, 12.65], [3.67, 1.14, 4.46], [14.44, 10.66, 2.88], [2.0, 13.13, 11.37], [12.11, 8.16, 1.43], [4.98, 7.13, 5.26], [5.71, 10.07, 14.97], [6.46, 6.5, 11.95], [13.25, 5.71, 6.32], [0.44, 2.66, 6.33], [1.79, 9.52, 0.94], [13.58, 11.76, 14.69], [3.07, 10.71, 8.93], [14.72, 6.56, 4.11], [10.65, 5.58, 8.72], [4.17, 0.23, 0.06], [6.9, 1.42, 3.56], [7.74, 11.8, 12.61], [2.74, 7.27, 14.54], [14.49, 5.72, 0.25], [5.58, 13.71, 13.98], [7.72, 3.24, 9.44], [2.7, 13.61, 1.41], [15.17, 9.7, 6.94], [9.76, 10.56, 9.51], [11.15, 14.15, 7.91], [2.1, 6.44, 6.72], [3.89, 3.02, 8.24], [5.58, 11.23, 10.69], [3.03, 8.04, 3.3], [14.21, 1.97, 13.12], [10.06, 3.94, 12.62], [5.73, 7.15, 9.07], [15.35, 14.57, 3.71], [11.36, 13.43, 12.11], [12.03, 4.91, 1.15], [7.52, 6.75, 14.77], [7.91, 4.41, 0.82], [1.06, 11.95, 4.29], [7.65, 12.71, 1.52], [4.8, 4.42, 1.82], [7.17, 7.82, 3.54], [2.08, 4.68, 2.72], [10.31, 1.19, 9.04], [9.99, 10.0, 1.72], [10.56, 3.35, 4.9], [14.17, 14.14, 7.89], [11.92, 13.11, 4.16], [8.88, 5.68, 3.17], [7.61, 13.57, 5.68], [5.29, 10.82, 3.35], [13.97, 6.85, 13.19]]}}, "density": {"method": "The volume that VASP's r²SCAN+rVV10 gave after the learned potential's quench.", "known_error": "It was about 4% under the measured density in 32 chalcogenide glasses and films.", "g_per_cm3": 5.62}, "thermal_conductivity": {"method": "Calculated by the harmonic theory of Allen and Feldman, in r²SCAN+rVV10 without spin, by our plane-wave PAW DFT code. That relaxed the cell's atoms again at its volume, to 0.003 eV/Å, and found its force constants by perturbation theory, at 300 eV and Γ. They were interpolated to 4×4×4 wavevectors. The long-ranged forces of the Born charges are left out in this cell, and the levels there are smeared by 0.05 eV. A mode's diffusivity sums its couplings to the others by the heat flux, and we gave that sum's delta function a Gaussian's standard deviation of 0.26 meV, which is four spacings of the lower half of the modes. The modes have Bose–Einstein statistics, and the structure is frozen at every temperature. Anharmonicity, the long free paths of sound waves, any electrons' heat and a film's interfaces are left out.", "known_error": "It usually reads low, and it failed its check on changes. For about 35 chalcogenide glasses and films at room temperature, it gave a median of about 0.75 of the measured value, and 0.6 to 1.15 for eight in ten. Most bulk selenides read about 0.7, as did Ge₂Sb₂Te₅, the best-measured film, while one laboratory's films and two Te-rich glasses mostly read high. It followed the changes among bulk Ge–Ga–Se glasses, but among like tellurides it did worse than assuming none. Other temperatures are unchecked, and many such glasses soften or crystallise below 600 K.", "at_300_k_w_per_m_k": 0.143, "along_x_y_and_z_at_300_k_w_per_m_k": [0.133, 0.148, 0.149], "by_temperature_w_per_m_k": {"100 K": 0.135, "150 K": 0.14, "200 K": 0.142, "250 K": 0.143, "300 K": 0.143, "400 K": 0.144, "500 K": 0.144, "600 K": 0.144}, "notes_on_the_results": {"cautions": ["Its response to a field was very uneven, or off by over 10% by the program's estimate, so it was run again without the field."]}}, "run_times": ["r²SCAN+rVV10 relaxation, perturbation theory with a field and Allen–Feldman sums in our DFT code (103 atoms): 3,585 s on 16 vCPUs (AMD EPYC).", "r²SCAN+rVV10 relaxation, perturbation theory and Allen–Feldman sums in our DFT code (103 atoms): 3,912 s on 16 vCPUs (AMD EPYC)."]}